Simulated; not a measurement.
{"formula": "HgCd7Te8", "space_group": "F-43m", "property": "point defect", "of": {"defect": "Cd vacancy", "site": ["Cd", "24g", 0.0003, 0.25, 0.25]}, "method": {"name": "HSE06 supercell at one k-point, with the atoms relaxed from where r²SCAN+rVV10 left them after a search in PBEsol, and corrected for its size, with r²SCAN+rVV10's changes of energy in a larger supercell of 128 atoms", "program": "VASP 6.6.1, with our DFT code for the band gap and the permittivities, and pydefect 0.10.1 for the correction", "known_error": "This sort of defect wasn't checked systematically, but donors' levels deeper than 0.1 eV were 0.3 eV from measured ones on average, and anion vacancies' 0.5 eV; those tests had no larger supercell and no relaxation in the hybrid."}, "notes": ["Only the nearest neighbours are listed, so longer bonds may be left out. An element's sites are numbered in the order in which the structure lists them.", "The remaining notes are on the crystal's structure and ground state.", "Without spin–orbit coupling, a narrow gap in r²SCAN+rVV10 of a compound of Sb, Te, Hg or Tl can be too wide as well as too narrow.", "With spin–orbit coupling a gap in r²SCAN+rVV10 is usually too narrow, so it needn't be nearer the real one than the gap without."], "caution": "Some of these results are doubtful; see the notes after them.", "values": {"host_band_gap_eV": 1.28, "stable_charges": [2, 0, -2], "transition_levels": [{"charges": "+2/0", "above_valence_band_eV": 0.09, "below_conduction_band_eV": 1.19}, {"charges": "0/-2", "above_valence_band_eV": 0.56, "below_conduction_band_eV": 0.71}]}, "structure": {"cell": {"a": 13.037}, "sites": [["Hg", "4a", 0, 0, 0], ["Cd", "4b", 0.5, 0.5, 0.5], ["Cd", "24g", 0.0003, 0.25, 0.25], ["Te", "16e", 0.375, 0.375, 0.375], ["Te", "16e", 0.8747, 0.8747, 0.8747]], "relaxed_in": "r²SCAN+rVV10", "starting_structure": "an ordered model of a disordered alloy, made by putting other elements into a structure from the Materials Project or the Crystallography Open Database and relaxing it with the learned potential PET-OMat"}, "ground_state": {"method": "r²SCAN+rVV10", "program": "our DFT code", "energy_above_hull_meV_per_atom": 2, "magnetic_order": "none"}, "notes_on_the_results": {"notes": ["Charges from +2 to −2 were calculated, in a supercell of 64 atoms whose images lie 13.0 Å apart. There, at one mean-value k-point, away from Γ, VASP relaxed 43 defect structures with PBEsol, and then, with r²SCAN+rVV10, the best at each charge that the defect held. A relaxation stops, often at its first step in the second functional, once it is predicted to gain under 4 meV more in the first or 8 meV in the second, and that gain is counted. One that runs out of steps may have up to 50 meV left. The size correction (after Kumagai and Oba) uses a static permittivity of 11.7. Each of two sites of Cd had its own search through the charges. The numbers here are for the site Cd2, on which the defect costs least in r²SCAN+rVV10, to within 0.1 eV, in mid-gap.", "VASP then relaxed the perfect cell and four of the defect's structures in HSE06, on the same lattice but without dispersion forces. The perfect cell's atoms moved by up to 0.01 Å, which gained 0.01 eV, and the defect's structures were given the same moves beforehand. The valence-band top is the perfect cell's highest level, moved by r²SCAN's step from its k-point to the true top, and the gap of 1.3 eV is HSE06's by our DFT code. These values leave out spin–orbit coupling, which narrows the ground state's gap by 0.25 eV.", "With r²SCAN+rVV10, VASP also relaxed the states that are stable or nearly so in a larger supercell, of 128 atoms whose images lie 18.4 Å apart, and corrected them likewise. That changed their energies by +0.07 eV at +2, +0.07 eV at 0 and −0.04 eV at −2. HSE06 wasn't run in that cell, and its energies at those charges are given the same changes.", "As the Fermi level rises through the gap, the defect's charge goes from +2 to 0, then −2. (+2/0) lies 0.09 eV above the valence-band top and 1.19 eV below the conduction-band bottom. It takes more than one electron at once (negative U), and there the charge +1 lies 0.86 eV higher. (0/−2) lies 0.56 eV above the valence-band top and 0.71 eV below the conduction-band bottom. It takes more than one electron at once (negative U), and there the charge −1 lies 0.34 eV higher by a hydrogen-like estimate.", "Counting from the valence-band top, the study from r²SCAN+rVV10's energies, in the same gap, has (0/−2) at 0.44 eV.", "At a charge of −2, its 4 nearest Te (at first 2.82 Å away) move about 0.3 Å inwards. At a charge of 0, its 4 nearest Te (at first 2.82 Å away) move by 0.2 to 0.7 Å inwards, and two Te have formed a bond of 2.78 Å. At a charge of +2, one Te atom nearby moves 2.1 Å towards the site, and then has 2 Te at 2.77 Å and 1 Cd at 3.29 Å.", "The defect's own relaxation in HSE06 gained 0.04 eV at +2, 0.03 eV at +1, 0.03 eV at 0 and 0.01 eV at −2.", "At a charge of 0 or above, the vacancy's holes can bond the anions around it in many ways. So further starting structures brought those anions together, or moved one towards the empty site. The most promising new structures, if any, were also relaxed in r²SCAN+rVV10, and count where it finds them clearly lower. A still lower one isn't ruled out. That near the valence-band top, and at so high a charge, (+2/0) may not lie in the gap at all, given the error of the correction for the cell's size.", "The levels on the other site are only for information, and are from r²SCAN+rVV10's energies in the first supercell, counted from HSE06's valence-band top. On Cd1 it costs 0.06 eV more in mid-gap, and has (+2/0) at 0.10 eV; (0/−2) at 0.30 eV.", "The remaining notes are on the crystal's structure and ground state.", "The ground state's band edges weren't searched for again with spin–orbit coupling, so its gap with that may be too wide."]}, "run_times": {"this_property": ["Our DFT code, r²SCAN single point, 2 runs (16 atoms): 5 s (16 k-points) and 16 s (4×4×4 k-mesh) on 4 vCPUs (AMD EPYC).", "Our DFT code, r²SCAN single point with band energies (16 atoms, 4×4×4 k-mesh, bands at 20 k-points): 15 s on 16 vCPUs (AMD EPYC).", "Our DFT code, r²SCAN single point with band energies, 2 runs (16 atoms, 4×4×4 k-mesh): 23 s (bands at 2 k-points) and 26 s (bands at 4 k-points) on 4 vCPUs (AMD EPYC).", "Our DFT code, HSE06 single point with band energies (16 atoms, 3×3×3 k-mesh, bands at 1 k-point): 93 s on 16 vCPUs (AMD EPYC).", "Our DFT code, r²SCAN DFPT Γ-point phonons, permittivity and Born charges with their ground state (16 atoms, 4×4×4 k-mesh, further k-points of its own for the field's response): 3.0 min on 16 vCPUs (AMD EPYC).", "pydefect, finite-size charge corrections, 41 runs: 2 to 4 s each on 4 vCPUs, summing to 98 s.", "Its runs, timed or not, include those on the perfect crystal, and the semilocal search for the defect's structures."]}}